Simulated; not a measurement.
{"series": "Films of Li2AuGa (space group F-43m) with diffuse faces", "what_changes": "the face and the current's direction", "about": "These values are gathered from the members' own records, and the series may have further members that aren't given here. A pair of members is compared in the methods that have both. The methods disagree on it if two put it in opposite orders, each by more than any stated margin, and it's otherwise too close to tell if one is within that margin. Signs are counted likewise. A percentage is null where the mean size is within the margin. Agreement between methods doesn't show that they're right.", "quantities": [{"quantity": "the resistivity at 10 nm and 295 K, in µΩ cm", "methods_and_checks": ["Plane-wave PAW DFT, on perfect crystals, each at its functional's own 0 K lattice. Each film or square line is a flawless single crystal at 295 K, with the bulk's bands, and with walls that are assumed to scatter every electron diffusely. Grain boundaries, liners, surface states and confinement are left out, so the narrowest widths only show that model's limit. It's solved in the relaxation-time approximation, in which each state takes the transport time of the nearest patch of the Fermi surface in the bulk's full Boltzmann solution for scattering by phonons. A mean is over 192 evenly spread orientations, as for long grains in series. This model passed its lab check on elemental metals' films. With diffuse faces the main method differed from 16 measured rises in resistivity of thin single-crystal films, of 6 elemental metals and nearly all from one laboratory, by 39% on average (12 too low), where our limit for passing is 50%, and gave about half of the one magnet's. It differed from 12 less certain values by a factor of 1.5 on average. An earlier study of this model missed a stricter limit on more films. Lines are unchecked. No compound has a firm check. The indices count a conventional cell whose a, b and c are 6.17, 6.17 and 6.17 Å."], "members": [{"member": "(001), with the current along [110]", "r²SCAN": 13.3, "PBEsol": 12.9, "RPBE": 15.7, "r²SCAN with spin–orbit coupling": 13.7}, {"member": "(001), with the current at right angles to [110]", "r²SCAN": 13.3, "PBEsol": 12.9, "RPBE": 15.7, "r²SCAN with spin–orbit coupling": 13.7}, {"member": "(110), with the current along [1-10]", "r²SCAN": 12.0, "PBEsol": 11.6, "RPBE": 14.5, "r²SCAN with spin–orbit coupling": 12.7}, {"member": "(110), with the current at right angles to [1-10]", "r²SCAN": 12.8, "PBEsol": 12.4, "RPBE": 15.2, "r²SCAN with spin–orbit coupling": 13.2}, {"member": "(111), with the current along [10-1]", "r²SCAN": 12.8, "PBEsol": 12.4, "RPBE": 15.2, "r²SCAN with spin–orbit coupling": 13.4}, {"member": "(111), with the current at right angles to [10-1]", "r²SCAN": 12.8, "PBEsol": 12.4, "RPBE": 15.2, "r²SCAN with spin–orbit coupling": 13.4}], "agreement": {"margin": 0.1, "all methods": {"on_each_member's_sign": {"agree": 6, "disagree": 0}, "on_each_pair's_order": {"agree": 11, "disagree": 0, "too_close_to_tell": 4}}, "PBEsol against r²SCAN": {"on_each_member's_sign": {"agree": 6, "disagree": 0}, "on_each_pair's_order": {"agree": 11, "disagree": 0, "too_close_to_tell": 4}, "mean_difference": -0.4, "mean_absolute_difference_as_percent_of_the_mean_size": 3.1, "mean_absolute_difference_in_changes_between_members_as_percent_of_their_mean_size": 0.0}, "RPBE against r²SCAN": {"on_each_member's_sign": {"agree": 6, "disagree": 0}, "on_each_pair's_order": {"agree": 11, "disagree": 0, "too_close_to_tell": 4}, "mean_difference": 2.42, "mean_absolute_difference_as_percent_of_the_mean_size": 18.8, "mean_absolute_difference_in_changes_between_members_as_percent_of_their_mean_size": 6.3}, "r²SCAN with spin–orbit coupling against r²SCAN": {"on_each_member's_sign": {"agree": 6, "disagree": 0}, "on_each_pair's_order": {"agree": 11, "disagree": 0, "too_close_to_tell": 4}, "mean_difference": 0.517, "mean_absolute_difference_as_percent_of_the_mean_size": 4.0, "mean_absolute_difference_in_changes_between_members_as_percent_of_their_mean_size": 28.8}}}]}